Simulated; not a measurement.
{"material": "amorphous Ge₀.₉Zr₀.₁O₂ on monolayer MoS₂", "family": "amorphous insulators on monolayer channels", "design": {"channel": "MoS2", "host": "Ge", "guest": "Zr", "share": 0.1, "nitrogen": 0}, "what": "one periodic stack of amorphous Ge₀.₉Zr₀.₁O₂ and monolayer MoS₂, with two interfaces", "formula": "Mo12Zr4Ge37H8O86S24", "method": "A stack is periodic, with one perfect trigonal prismatic sheet of 12 formula units between the two faces of a film of the insulator. The film was melted and quenched alone by the learned potential PET-MAD, with every mass set to 25 u, and four hydrogens on each face, which extra anions balance (two H₂O in an oxide). Restraints kept it within 21 Å, the anions apart, and each hydrogen on an anion near its face. That potential, with D3's dispersion, laid the sheet on the film and set the stack's height. Then r²SCAN+rVV10 relaxed its atoms for up to about eight steps at Γ, and r²SCAN at one other k-point lined up the sheet and the film's middle by the potentials at their atoms. The insulator's edges are medians over 6 cells of the glass alone, which PET-MAD quenched and r²SCAN relaxed. They are from PBE0 with 1/ε∞ of exact exchange, in one snapshot of PET-MAD's zero-point and 300 K vibrations. The sheet is cut from the 2H crystal, as r²SCAN+rVV10 relaxes that. Its edges are the free sheet's in HSE06, each moved as spin–orbit coupling moves r²SCAN's. The code is our DFT code, but for the crystal, the spin–orbit shifts and the glass's ε∞, which are VASP's.", "check_against_measurements": {"summary": "This method failed its check, against 20 barriers for holes by photoemission on MoS₂ and WS₂ of one or more layers. A change of insulator was 1.31 eV off (root mean square), where 0.5 was allowed and predicting no change gives 1.28. The values were 1.0 eV off, and the worst, one each of TiO₂ and ZnO, 2.5 eV. Three changes of channel on silica were 0.95 eV off, against 0.57. Six conduction edges by internal photoemission were from 0.4 eV too low to 1.4 eV too high. These figures are from before hydrogen was tethered to the anions in the melt. The channel's gap, which the barrier for electrons subtracts, is unchecked, as are the density, the permittivity and the bonds.", "properties": {}}, "caveats": ["The barriers rest on the dipoles of the film's faces, which the potential and the assumed amount of hydrogen set, and the standard errors leave that out. The potential feels no long-range field, and nothing keeps a film unpolarised. So a stack's barriers are for the film's middle, between faces whose own can differ by 2 eV. An insulator that is grown on a sheet may meet it quite differently, and its screening of the sheet's gap isn't included.", "A stack has a gap if r²SCAN gives it over 0.3 eV at its one k-point. The others are averaged in, and the mean is unsound if they are the majority.", "By our own rule, a cell is partly crystallised if its cations' strongest Bragg peak is over half a perfect crystal's. Glassy ones have 0.15 to 0.4 of it, and some lie between.", "The hybrid's gaps of these glasses can miss those of real films by about 2 eV either way. Silica's is 9.9 eV against a measured 8.9 (Afanas'ev and Stesmans, 2000).", "The quick quench leaves defects in some films, such as molecules of water, or silicon with under four anions."], "this_stack": {"electron_barrier_ev": 0.864, "hole_barrier_ev": 3.571, "r2scan_gap_at_one_k_point_ev": 2.12}, "mean_of_all_stacks": {"electron_barrier_ev": 1.04, "hole_barrier_ev": 3.397, "percent_with_a_gap": 100.0}, "partly_crystallised": false, "strongest_bragg_peak_of_the_cations": 0.227, "closest_pair_across_without_hydrogen": {"atoms": "S–O", "angstrom": 2.94}, "hydrogens_on_no_anion": 0, "oxygens_with_two_or_more_hydrogens": 0, "quench_ps": 14.1, "structure_from_learned_potential": {"lattice_angstrom": [[11.0, 0.0, 0.0], [-5.5, 9.526, 0.0], [0.0, 0.0, 27.467]], "sites_fractional": [["Mo", 0.1641, 0.6625, 0.0449], ["S", 0.8296, 0.3282, 0.9885], ["S", 0.8302, 0.3301, 0.102], ["Mo", 0.3305, 0.9958, 0.0458], ["S", 0.9972, 0.6623, 0.9883], ["S", 0.9981, 0.6618, 0.1013], ["Mo", 0.163, 0.1623, 0.046], ["S", 0.8301, 0.8288, 0.9885], ["S", 0.8302, 0.8293, 0.101], ["Mo", 0.3301, 0.4954, 0.0456], ["S", 0.9952, 0.1607, 0.9897], ["S", 0.995, 0.1625, 0.1022], ["Mo", 0.4966, 0.8288, 0.0448], ["S", 0.1636, 0.4954, 0.9889], ["S", 0.1631, 0.4965, 0.1019], ["Mo", 0.4968, 0.3291, 0.0466], ["S", 0.1642, 0.9969, 0.989], ["S", 0.1626, 0.995, 0.1022], ["Mo", 0.6631, 0.6618, 0.045], ["S", 0.3312, 0.3284, 0.9898], ["S", 0.3292, 0.3294, 0.1028], ["Mo", 0.8281, 0.9949, 0.0453], ["S", 0.4963, 0.6615, 0.9886], ["S", 0.4973, 0.6633, 0.1017], ["Mo", 0.6629, 0.1619, 0.0456], ["S", 0.3306, 0.8303, 0.9885], ["S", 0.3303, 0.8282, 0.1017], ["Mo", 0.8304, 0.4954, 0.045], ["S", 0.4963, 0.1642, 0.9901], ["S", 0.4971, 0.1621, 0.1029], ["Mo", 0.9971, 0.8284, 0.0451], ["S", 0.6619, 0.494, 0.989], ["S", 0.6651, 0.4972, 0.1022], ["Mo", 0.996, 0.3288, 0.0455], ["S", 0.6627, 0.9958, 0.9883], ["S", 0.6612, 0.9939, 0.1016], ["O", 0.3858, 0.4521, 0.8266], ["O", 0.8449, 0.3938, 0.6539], ["O", 0.0898, 0.2737, 0.8041], ["O", 0.9158, 0.7484, 0.1956], ["O", 0.5493, 0.2847, 0.2894], ["O", 0.9213, 0.8658, 0.2892], ["O", 0.0796, 0.9048, 0.5449], ["Ge", 0.8588, 0.8454, 0.8448], ["Ge", 0.2385, 0.6819, 0.8026], ["O", 0.5082, 0.1, 0.889], ["O", 0.9134, 0.4048, 0.5433], ["O", 0.5045, 0.0235, 0.39], ["O", 0.8726, 0.6234, 0.7329], ["O", 0.0948, 0.7571, 0.2706], ["Ge", 0.7542, 0.8843, 0.7379], ["O", 0.7742, 0.0776, 0.5458], ["Ge", 0.5146, 0.9627, 0.7666], ["Ge", 0.7378, 0.6911, 0.6466], ["O", 0.5399, 0.8588, 0.5655], ["O", 0.8909, 0.7078, 0.853], ["O", 0.4572, 0.389, 0.5484], ["Ge", 0.0699, 0.2279, 0.4241], ["O", 0.7361, 0.337, 0.3714], ["O", 0.2644, 0.7685, 0.3559], ["Ge", 0.3942, 0.7437, 0.5314], ["O", 0.6293, 0.6817, 0.5943], ["O", 0.7967, 0.573, 0.3092], ["O", 0.9934, 0.0112, 0.8656], ["O", 0.7254, 0.1949, 0.4638], ["Ge", 0.4522, 0.8813, 0.3511], ["Ge", 0.0835, 0.9125, 0.6516], ["Ge", 0.4752, 0.3934, 0.7891], ["O", 0.2581, 0.7793, 0.5418], ["Ge", 0.7977, 0.0936, 0.4817], ["Ge", 0.3875, 0.2436, 0.315], ["Ge", 0.3771, 0.0679, 0.4086], ["O", 0.9199, 0.7645, 0.637], ["O", 0.5622, 0.6286, 0.4405], ["O", 0.7353, 0.8646, 0.2104], ["Ge", 0.2415, 0.9218, 0.5605], ["O", 0.859, 0.1739, 0.8726], ["Ge", 0.5667, 0.7875, 0.4339], ["Ge", 0.4772, 0.2503, 0.5701], ["O", 0.3787, 0.0873, 0.5418], ["O", 0.6681, 0.5104, 0.6537], ["O", 0.9621, 0.2292, 0.6265], ["Ge", 0.6756, 0.2963, 0.4308], ["Ge", 0.9172, 0.7858, 0.519], ["O", 0.4257, 0.7754, 0.4689], ["Zr", 0.8179, 0.2663, 0.599], ["O", 0.4385, 0.397, 0.3482], ["O", 0.6502, 0.5188, 0.7942], ["O", 0.4255, 0.8984, 0.2877], ["O", 0.0269, 0.3674, 0.2285], ["O", 0.0857, 0.0702, 0.6454], ["O", 0.286, 0.5507, 0.3913], ["Ge", 0.7195, 0.3871, 0.3126], ["Zr", 0.8299, 0.5348, 0.81], ["O", 0.3713, 0.8567, 0.8045], ["O", 0.358, 0.5752, 0.5501], ["O", 0.2457, 0.3018, 0.4409], ["O", 0.4474, 0.2351, 0.8143], ["O", 0.7469, 0.4533, 0.4637], ["O", 0.7496, 0.1381, 0.1964], ["O", 0.5764, 0.2914, 0.7115], ["Ge", 0.955, 0.7311, 0.3111], ["O", 0.3115, 0.0979, 0.3555], ["Ge", 0.459, 0.5238, 0.5849], ["O", 0.4089, 0.3882, 0.7308], ["O", 0.2566, 0.6195, 0.2609], ["O", 0.4531, 0.9925, 0.7109], ["Ge", 0.5376, 0.1464, 0.6756], ["O", 0.8097, 0.348, 0.2704], ["Ge", 0.2463, 0.755, 0.2908], ["O", 0.7357, 0.3622, 0.8528], ["Ge", 0.5, 0.3877, 0.6777], ["O", 0.2463, 0.1754, 0.2756], ["O", 0.7187, 0.9411, 0.4471], ["O", 0.7944, 0.9268, 0.624], ["O", 0.8747, 0.1205, 0.2853], ["Ge", 0.0168, 0.1796, 0.8591], ["O", 0.091, 0.7051, 0.7938], ["O", 0.2391, 0.933, 0.4413], ["Zr", 0.0549, 0.131, 0.3057], ["O", 0.6859, 0.7406, 0.6989], ["O", 0.3982, 0.4453, 0.6409], ["O", 0.1183, 0.907, 0.7144], ["Ge", 0.5814, 0.2092, 0.8382], ["O", 0.0842, 0.6241, 0.6948], ["Ge", 0.7974, 0.4569, 0.5241], ["O", 0.8575, 0.8653, 0.7812], ["Zr", 0.3973, 0.4649, 0.4079], ["O", 0.036, 0.1098, 0.3765], ["O", 0.7027, 0.8143, 0.8731], ["O", 0.2041, 0.5623, 0.8516], ["O", 0.0757, 0.6207, 0.4293], ["Ge", 0.0815, 0.7817, 0.4227], ["Ge", 0.9321, 0.0778, 0.6531], ["Ge", 0.0588, 0.7377, 0.7331], ["O", 0.0126, 0.3476, 0.4098], ["O", 0.657, 0.313, 0.5591], ["O", 0.8045, 0.8536, 0.5241], ["Ge", 0.9082, 0.4807, 0.7072], ["O", 0.9748, 0.1505, 0.4768], ["O", 0.6015, 0.8687, 0.7618], ["O", 0.1529, 0.34, 0.3124], ["O", 0.8818, 0.4099, 0.7647], ["Ge", 0.7137, 0.8954, 0.5673], ["O", 0.0542, 0.5222, 0.3286], ["O", 0.8363, 0.6202, 0.5469], ["O", 0.2554, 0.565, 0.7622], ["O", 0.8651, 0.0504, 0.7121], ["Ge", 0.1198, 0.4559, 0.281], ["Ge", 0.8939, 0.8754, 0.2258], ["Ge", 0.2301, 0.4457, 0.8106], ["O", 0.5447, 0.8007, 0.3701], ["O", 0.4448, 0.2222, 0.6349], ["O", 0.6255, 0.1208, 0.7946], ["O", 0.2292, 0.9183, 0.6243], ["Ge", 0.1147, 0.5206, 0.3891], ["O", 0.1527, 0.286, 0.9004], ["O", 0.0227, 0.0553, 0.2182], ["O", 0.0287, 0.8057, 0.3657], ["O", 0.9455, 0.7719, 0.4579], ["Ge", 0.8556, 0.2317, 0.2451], ["O", 0.6341, 0.122, 0.6318], ["O", 0.4915, 0.229, 0.4372], ["H", 0.6689, 0.775, 0.1964], ["H", 0.9895, 0.7371, 0.2108], ["H", 0.1165, 0.071, 0.2124], ["H", 0.7249, 0.0406, 0.2001], ["H", 0.1445, 0.3655, 0.9108], ["H", 0.4073, 0.0511, 0.8864], ["H", 0.848, 0.2451, 0.8557], ["H", 0.6259, 0.7252, 0.8625]]}, "structure_after_r2scan": {"lattice_angstrom": [[11.0, 0.0, 0.0], [-5.5, 9.526, 0.0], [0.0, 0.0, 27.467]], "sites_fractional": [["Mo", 0.1612, 0.6685, 0.0412], ["S", 0.8269, 0.3345, 0.9849], ["S", 0.8275, 0.3357, 0.0987], ["Mo", 0.328, 0.0023, 0.0425], ["S", 0.9942, 0.6686, 0.9845], ["S", 0.9957, 0.6679, 0.0982], ["Mo", 0.1608, 0.1684, 0.0427], ["S", 0.8282, 0.8348, 0.9849], ["S", 0.828, 0.8357, 0.0982], ["Mo", 0.3276, 0.5012, 0.0422], ["S", 0.9938, 0.1672, 0.9858], ["S", 0.9924, 0.168, 0.099], ["Mo", 0.4941, 0.8348, 0.0412], ["S", 0.161, 0.5008, 0.9851], ["S", 0.1606, 0.5022, 0.0987], ["Mo", 0.4944, 0.3355, 0.0432], ["S", 0.1617, 0.0028, 0.9855], ["S", 0.1606, 0.001, 0.0994], ["Mo", 0.6612, 0.6684, 0.0417], ["S", 0.3284, 0.3343, 0.9859], ["S", 0.3269, 0.3354, 0.0998], ["Mo", 0.8265, 0.001, 0.0417], ["S", 0.4939, 0.6671, 0.9848], ["S", 0.4948, 0.6692, 0.0986], ["Mo", 0.6607, 0.1683, 0.0421], ["S", 0.3279, 0.8369, 0.9846], ["S", 0.3277, 0.8341, 0.0984], ["Mo", 0.8279, 0.5019, 0.0417], ["S", 0.494, 0.1705, 0.9864], ["S", 0.4949, 0.1681, 0.0997], ["Mo", 0.9947, 0.8349, 0.0419], ["S", 0.6598, 0.5006, 0.9853], ["S", 0.6627, 0.5033, 0.0992], ["Mo", 0.9935, 0.3349, 0.0421], ["S", 0.6607, 0.0022, 0.9845], ["S", 0.6593, 0.9998, 0.0981], ["O", 0.3841, 0.4449, 0.8299], ["O", 0.8538, 0.4011, 0.6543], ["O", 0.0861, 0.2658, 0.8021], ["O", 0.9078, 0.7392, 0.1956], ["O", 0.5553, 0.2844, 0.2904], ["O", 0.9257, 0.8637, 0.2884], ["O", 0.085, 0.9095, 0.5452], ["Ge", 0.8502, 0.8413, 0.8465], ["Ge", 0.2357, 0.6745, 0.8051], ["O", 0.5185, 0.0859, 0.8871], ["O", 0.9149, 0.4038, 0.5442], ["O", 0.5067, 0.0276, 0.3895], ["O", 0.874, 0.6232, 0.7345], ["O", 0.103, 0.7609, 0.2705], ["Ge", 0.7499, 0.8812, 0.7393], ["O", 0.7819, 0.0797, 0.5476], ["Ge", 0.5085, 0.9569, 0.7652], ["Ge", 0.7432, 0.6918, 0.6481], ["O", 0.547, 0.8632, 0.5658], ["O", 0.8835, 0.7043, 0.8536], ["O", 0.4612, 0.3918, 0.5503], ["Ge", 0.0704, 0.2252, 0.4225], ["O", 0.7366, 0.3552, 0.3762], ["O", 0.2668, 0.772, 0.3569], ["Ge", 0.3976, 0.7462, 0.5339], ["O", 0.6358, 0.685, 0.5952], ["O", 0.8037, 0.5695, 0.3051], ["O", 0.983, 0.0081, 0.8676], ["O", 0.7253, 0.1949, 0.4655], ["Ge", 0.4546, 0.8822, 0.3521], ["Ge", 0.0867, 0.9129, 0.6557], ["Ge", 0.4708, 0.3861, 0.7915], ["O", 0.2621, 0.7824, 0.5446], ["Ge", 0.8009, 0.0961, 0.4834], ["Ge", 0.3938, 0.2477, 0.3152], ["Ge", 0.3771, 0.0683, 0.4087], ["O", 0.9253, 0.7657, 0.6388], ["O", 0.5614, 0.6289, 0.4426], ["O", 0.7326, 0.8595, 0.2127], ["Ge", 0.2441, 0.9245, 0.563], ["O", 0.8464, 0.1659, 0.8704], ["Ge", 0.5666, 0.7883, 0.4363], ["Ge", 0.4795, 0.2526, 0.5725], ["O", 0.3823, 0.0894, 0.5441], ["O", 0.6722, 0.5108, 0.6542], ["O", 0.9669, 0.2301, 0.6288], ["Ge", 0.6734, 0.2978, 0.4343], ["Ge", 0.9228, 0.7874, 0.5202], ["O", 0.4246, 0.7743, 0.471], ["Zr", 0.8238, 0.2681, 0.6011], ["O", 0.4447, 0.4016, 0.3481], ["O", 0.647, 0.5115, 0.7945], ["O", 0.4303, 0.8934, 0.2883], ["O", 0.0221, 0.3654, 0.2287], ["O", 0.0884, 0.0704, 0.6498], ["O", 0.2867, 0.5507, 0.3908], ["Ge", 0.7238, 0.3855, 0.3147], ["Zr", 0.8265, 0.5301, 0.8118], ["O", 0.3634, 0.8527, 0.8024], ["O", 0.3615, 0.5784, 0.5533], ["O", 0.2468, 0.3007, 0.4389], ["O", 0.4454, 0.2281, 0.8163], ["O", 0.7404, 0.4522, 0.4684], ["O", 0.7419, 0.1412, 0.197], ["O", 0.5853, 0.2944, 0.7122], ["Ge", 0.9601, 0.7293, 0.3098], ["O", 0.3135, 0.1029, 0.3561], ["Ge", 0.4639, 0.5267, 0.5871], ["O", 0.4081, 0.3802, 0.7324], ["O", 0.2563, 0.6139, 0.2622], ["O", 0.4497, 0.9895, 0.7092], ["Ge", 0.5404, 0.1476, 0.6767], ["O", 0.816, 0.3245, 0.2829], ["Ge", 0.2499, 0.7518, 0.2917], ["O", 0.7354, 0.3541, 0.8529], ["Ge", 0.5057, 0.3897, 0.6801], ["O", 0.2549, 0.1807, 0.2751], ["O", 0.7183, 0.9415, 0.4499], ["O", 0.8006, 0.9277, 0.6251], ["O", 0.8805, 0.1045, 0.2802], ["Ge", 0.0044, 0.1739, 0.8564], ["O", 0.0871, 0.6984, 0.7978], ["O", 0.2396, 0.9318, 0.441], ["Zr", 0.0615, 0.1258, 0.3044], ["O", 0.6874, 0.7387, 0.6998], ["O", 0.4053, 0.4494, 0.6434], ["O", 0.1213, 0.9064, 0.7183], ["Ge", 0.5812, 0.201, 0.8376], ["O", 0.0892, 0.6265, 0.6987], ["Ge", 0.799, 0.4585, 0.5275], ["O", 0.854, 0.866, 0.783], ["Zr", 0.3996, 0.4669, 0.4079], ["O", 0.0362, 0.106, 0.3755], ["O", 0.6914, 0.8089, 0.8727], ["O", 0.2042, 0.564, 0.8565], ["O", 0.077, 0.6187, 0.4301], ["Ge", 0.0828, 0.7795, 0.4225], ["Ge", 0.9344, 0.0783, 0.6558], ["Ge", 0.0601, 0.7368, 0.7374], ["O", 0.0121, 0.3448, 0.4088], ["O", 0.6596, 0.3156, 0.5625], ["O", 0.8098, 0.8548, 0.5246], ["Ge", 0.9119, 0.4822, 0.709], ["O", 0.9769, 0.1515, 0.4758], ["O", 0.5924, 0.8602, 0.7605], ["O", 0.1473, 0.3345, 0.3124], ["O", 0.881, 0.4074, 0.766], ["Ge", 0.7192, 0.8949, 0.5686], ["O", 0.058, 0.5267, 0.3291], ["O", 0.8449, 0.6242, 0.5497], ["O", 0.2503, 0.5523, 0.7679], ["O", 0.8596, 0.0478, 0.7135], ["Ge", 0.1152, 0.4516, 0.2815], ["Ge", 0.8933, 0.8715, 0.225], ["Ge", 0.2233, 0.4356, 0.819], ["O", 0.5463, 0.8023, 0.3726], ["O", 0.4463, 0.2226, 0.637], ["O", 0.622, 0.1183, 0.7906], ["O", 0.2307, 0.9197, 0.6266], ["Ge", 0.1148, 0.5188, 0.3895], ["O", 0.1483, 0.3077, 0.8912], ["O", 0.0277, 0.0486, 0.2164], ["O", 0.0241, 0.8001, 0.366], ["O", 0.9489, 0.7699, 0.4591], ["Ge", 0.8552, 0.2213, 0.2452], ["O", 0.6398, 0.125, 0.6334], ["O", 0.4889, 0.2255, 0.4398], ["H", 0.6741, 0.7799, 0.1922], ["H", 0.9897, 0.735, 0.2064], ["H", 0.1127, 0.0602, 0.2017], ["H", 0.716, 0.0428, 0.1967], ["H", 0.1223, 0.3569, 0.9146], ["H", 0.4235, 0.0108, 0.8812], ["H", 0.843, 0.2488, 0.8601], ["H", 0.6186, 0.7133, 0.8666]]}, "definitions": "The barrier for holes is the channel's valence edge less the insulator's, and that for electrons is the insulator's conduction edge less the channel's. By our own rule, the glass's valence edge passes over one filled level for every 20 anions, which in oxides usually puts it 0.2 to 0.7 eV under the highest, and with nitrogen can put it further. Its conduction edge passes over up to as many empty levels that are spread over fewer than ten atoms.", "run_times": ["r²SCAN and HSE06 on the channel in our DFT code, 2 runs (3 to 12 atoms): 8 to 30 s each on 16 vCPUs (AMD EPYC, Intel Xeon).", "melt, quench and vibrations of the glass with PET-MAD, 6 runs (114 atoms): 2,086 to 2,244 s each on 4 vCPUs (AMD EPYC).", "r²SCAN relaxation of the glass in our DFT code, 6 runs (114 atoms): 181 to 609 s each on 16 vCPUs (AMD EPYC, Intel Xeon).", "levels of the glass in our DFT code, once with HSE06 and twice with dielectric-dependent PBE0, 6 runs (114 atoms): 412 to 1,887 s each on 16 vCPUs (AMD EPYC, Intel Xeon).", "melt and quench of the film with PET-MAD, 16 runs (135 atoms): 2,010 to 2,545 s each on 4 vCPUs (AMD EPYC).", "relaxation of the sheet on the film with PET-MAD and D3, 16 runs (171 atoms): 427 to 682 s each on 4 vCPUs (AMD EPYC).", "r²SCAN+rVV10 relaxation of the stack in our DFT code, 16 runs (171 atoms): 68 to 166 s each on 16 vCPUs (AMD EPYC, Intel Xeon)."]}